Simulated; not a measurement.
{"formula": "YNiGe2", "space_group": "Cmcm", "property": "phonon spectrum", "method": {"name": "harmonic phonons by finite displacements in r²SCAN", "program": "The DFT code for the forces and phonopy 4.13 for the interpolation, with our own scripts for the force constants and sums", "known_error": "In our tests on crystals that r²SCAN makes metals without moments, the entropy at 298 K was typically 2% from the measured one and at worst 13% too low (13 crystals), the highest optical frequency at Γ, without any longitudinal shift, typically 4% and at worst 14% (14), and the zone's boundary wasn't tested."}, "notes": ["The force constants are from frozen waves at 12 distinct wavevectors, on a superlattice that is at least 11 Å across.", "The electrons are smeared by 0.15 eV, which weakens any anomaly that comes from the Fermi surface.", "The sums over the modes are given whether or not the crystal survives to each temperature, and leave out anharmonicity, thermal expansion and the electrons' part.", "The k-points can move a metal's low modes far: in our tests a denser mesh raised one by half in one metal, and made a large imaginary one real in another.", "An instability that the Fermi surface causes between the calculated wavevectors could be missed, as could a weak one to a uniform strain.", "The Debye temperature is that of a Debye spectrum with the same mean frequency, and can lie far from the usual one, which rests on the sound waves.", "The dispersion's lines are in the reciprocal axes of the conventional cell, and run from Γ up to the wave that doubles the primitive cell. A point with * is interpolated, which is least sure for the lowest branches, and can make a real mode imaginary.", "Wavevectors q are in the reciprocal axes of the conventional cell. After ≡ comes the shortest equivalent one."], "structure": {"cell": {"a": 4.093, "b": 16.66, "c": 4.127}, "sites": [["Y", "4c", 0, 0.1081, 0.25], ["Ni", "4c", 0, 0.321, 0.25], ["Ge", "4c", 0, 0.4581, 0.25], ["Ge", "4c", 0, 0.7491, 0.25]], "relaxed_in": "r²SCAN", "starting_structure": "a calculated one from the Materials Project"}, "values": {"has_imaginary_modes": false, "highest_frequency_cm-1": 292, "optical_frequencies_at_gamma_cm-1": [63, 93, 94, 97, 105, 111, 129, 132, 144, 146, 162, 175, 176, 200, 222, 229, 233, 263, 265, 282, 287], "frequencies_at_zone_boundary_cm-1": {"q = (1, 0, 0) ≡ (0, 1, 0)": [40, 53, 63, 66, 79, 90, 95, 100, 102, 123, 134, 144, 144, 148, 160, 176, 220, 224, 229, 233, 263, 265, 275, 286], "q = (1/2, 1/2, 0)": [84, 87, 88, 100, 102, 111, 112, 120, 120, 127, 132, 143, 143, 169, 171, 207, 222, 224, 234, 237, 250, 250, 279, 289], "q = (1, 0, 1/2) ≡ (0, 1, 1/2)": [87, 87, 88, 88, 98, 98, 107, 107, 129, 129, 139, 139, 167, 167, 189, 189, 224, 224, 237, 237, 248, 248, 286, 286], "q = (0, 0, 1/2)": [87, 87, 98, 98, 102, 102, 111, 111, 126, 126, 138, 138, 160, 160, 191, 191, 225, 225, 237, 237, 248, 248, 286, 286], "q = (1/2, 1/2, 1/2)": [95, 95, 101, 101, 114, 114, 125, 125, 138, 138, 146, 146, 166, 166, 188, 188, 213, 213, 235, 235, 240, 240, 291, 291]}, "dispersion_cm-1": {"(ζ, 0, 0)": {"ζ = 0": [0, 0, 0, 63, 93, 94, 97, 105, 111, 129, 132, 144, 146, 162, 175, 176, 200, 222, 229, 233, 263, 265, 282, 287], "ζ = 1/4*": [52, 58, 88, 89, 96, 97, 98, 116, 121, 129, 136, 137, 148, 152, 173, 190, 204, 222, 238, 238, 248, 261, 283, 289], "ζ = 1/2": [84, 84, 89, 100, 103, 111, 115, 120, 121, 127, 132, 139, 144, 168, 171, 207, 222, 224, 234, 237, 250, 251, 279, 289], "ζ = 3/4*": [55, 68, 73, 81, 87, 99, 116, 124, 126, 131, 135, 139, 146, 150, 154, 179, 222, 225, 234, 239, 250, 261, 277, 289], "ζ = 1": [40, 53, 63, 66, 79, 90, 95, 100, 102, 123, 134, 144, 144, 148, 160, 176, 220, 224, 229, 233, 263, 265, 275, 286]}, "(0, ζ, 0)": {"ζ = 0": [0, 0, 0, 63, 93, 94, 97, 105, 111, 129, 132, 144, 146, 162, 175, 176, 200, 222, 229, 233, 263, 265, 282, 287], "ζ = 1/4*": [13, 15, 25, 63, 89, 92, 98, 105, 114, 127, 133, 144, 146, 162, 168, 176, 206, 222, 229, 233, 263, 265, 281, 287], "ζ = 1/2": [26, 30, 49, 64, 81, 87, 99, 103, 118, 122, 135, 145, 146, 155, 161, 176, 215, 221, 229, 233, 263, 265, 279, 287], "ζ = 3/4*": [36, 44, 65, 71, 72, 82, 100, 102, 110, 121, 135, 144, 146, 147, 160, 176, 220, 222, 229, 233, 263, 265, 276, 286], "ζ = 1": [40, 53, 63, 66, 79, 90, 95, 100, 102, 123, 134, 144, 144, 148, 160, 176, 220, 224, 229, 233, 263, 265, 275, 286]}, "(0, 0, ζ)": {"ζ = 0": [0, 0, 0, 63, 93, 94, 97, 105, 111, 129, 132, 144, 146, 162, 175, 176, 200, 222, 229, 233, 263, 265, 282, 287], "ζ = 1/8*": [25, 29, 52, 68, 94, 95, 105, 110, 114, 131, 131, 142, 143, 161, 175, 180, 199, 224, 231, 236, 260, 262, 284, 287], "ζ = 1/4*": [50, 57, 80, 95, 96, 100, 103, 115, 123, 132, 137, 138, 144, 157, 175, 193, 198, 226, 235, 242, 250, 259, 286, 287], "ζ = 3/8*": [71, 84, 92, 98, 98, 99, 112, 124, 124, 130, 134, 141, 148, 162, 180, 199, 210, 228, 239, 242, 243, 254, 286, 287], "ζ = 1/2": [87, 87, 98, 98, 102, 102, 111, 111, 126, 126, 138, 138, 160, 160, 191, 191, 225, 225, 237, 237, 248, 248, 286, 286]}}, "density_of_states": {"bin_width_cm-1": 20, "percent_of_modes": [0, 0, 2, 4, 13, 10, 17, 9, 7, 4, 4, 12, 8, 1, 8]}, "mean_frequency_cm-1": 165, "mean_frequency_by_element_cm-1": {"Y": 128, "Ni": 196, "Ge": 168}, "debye_temperature_of_the_mean_frequency_K": 316, "widest_gap_cm-1": 10, "branch_groups": [{"branches": 22, "range_cm-1": [0, 265], "kinetic_energy_percent": {"Ge": 51, "Y": 27, "Ni": 22}}, {"branches": 2, "range_cm-1": [275, 292], "kinetic_energy_percent": {"Ni": 56, "Ge": 44}}], "zero_point_energy_meV_per_atom": 30.7, "vibrational_free_energy_meV_per_atom": {"50 K": 30, "100 K": 27, "200 K": 8, "298 K": -22, "600 K": -157, "1000 K": -394}, "vibrational_entropy_J_per_K_mol_atoms": {"50 K": 3.1, "100 K": 11.1, "200 K": 24.5, "298 K": 33.6, "600 K": 50.5, "1000 K": 63.1}, "isochoric_heat_capacity_J_per_K_mol_atoms": {"50 K": 7.1, "100 K": 16.0, "200 K": 21.9, "298 K": 23.5, "600 K": 24.6, "1000 K": 24.8}, "isochoric_specific_heat_at_298_K_J_per_g_K": 0.321, "mean_on_site_force_constant_N_per_m": {"Y": 90, "Ni": 151, "Ge": 140}, "rms_displacement_along_one_axis_at_298_K_Å": {"Y": 0.083, "Ni": 0.083, "Ge": 0.084}, "rms_displacement_along_one_axis_at_0_K_Å": {"Y": 0.04, "Ni": 0.043, "Ge": 0.041}, "rms_displacement_by_axis_at_298_K_Å": {"Y": {"a": 0.078, "b": 0.087, "c": 0.082}, "Ni": {"a": 0.085, "b": 0.08, "c": 0.084}, "Ge": {"a": 0.094, "b": 0.078, "c": 0.079}}}, "ground_state": {"method": "r²SCAN", "program": "dft", "energy_above_hull_meV_per_atom": 0, "magnetic_order": "none"}, "notes_on_the_results": {"notes": ["The zone's boundary is listed only where a wave doubles the cell. The softest mode there has 56% of its kinetic energy on Ge, 24% on Y and 19% on Ni, and moves the atoms mostly along a. Ge moves furthest."]}, "run_times": {"this_property": ["r²SCAN single point, 74 runs: from 27 s (8 atoms, 768 k-points) to 2.5 min (32 atoms, 192 k-points) on 16 vCPUs (AMD EPYC), summing to 1.8 h.", "phonopy, phonon spectrum and thermal properties from given force constants (8 atoms): 1 s on 4 vCPUs (AMD EPYC).", "phonopy, phonon density of states from given force constants (8 atoms): 1 s on 4 vCPUs (AMD EPYC).", "phonopy, phonon dispersion from given force constants (8 atoms): 1 s on 4 vCPUs (AMD EPYC).", "Together these used 29 vCPU-hours."]}}